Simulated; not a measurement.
{"formula": "Na4NiCr3Se8", "space_group": "R-3m", "property": "magnetic ground state among collinear orders", "method": {"name": "r²SCAN", "program": "dft", "known_error": "On metals of V to Ni other than oxides and halides in our tests, it told rightly whether a magnet has a net moment or is an antiferromagnet in 82 of 96, made strong magnets' net moments 14% too large on average, and gave moments to 13 of 22 that have no magnetic order. Its competing phases and elements may have used any of our builds. Put on one zero, their energies agreed within 0.13 meV per atom in nine of ten, but about one magnetic run in fifty ended in another state."}, "notes": ["The moments are spins alone, and a site's is that within a sphere whose radius is about 0.4 of its atom's shortest bond.", "A label such as Se1 counts that element's sites, in the structure's order.", "In our tests r²SCAN made most magnetic metals' net moments too large, a few by over half. A weak moment can be several times too large, and even a large one may not be real.", "Without a U, r²SCAN can turn an insulating sulfide or selenide with moments into a metal, as r²SCAN did GaV₄S₈ in our tests, though most such metals had no gap in HSE06 either."], "caution": "Some of these results are doubtful; see the notes after them.", "structure": {"cell": {"a": 7.47, "c": 20.306}, "sites": [["Na", "3a", 0, 0, 0], ["Na", "9e", 0.5, 0, 0], ["Ni", "3b", 0, 0, 0.5], ["Cr", "9d", 0.5, 0, 0.5], ["Se", "6c", 0, 0, 0.2347], ["Se", "18h", 0.1647, 0.8353, 0.5661]], "relaxed_in": "r²SCAN", "starting_structure": "a calculated one from the Alexandria database"}, "values": {"magnetic_order": "ferrimagnetic", "kind_of_order_is_decided_in_this_method": false, "net_moment_μB_per_formula_unit": 8.0, "magnetisation_T": 0.29, "site_moments_μB": {"Ni": -0.89, "Cr": 2.92, "Se1": -0.09, "Se2": -0.06}, "spin_polarisation_at_fermi_level_percent": -84, "whole_band_gap_of_the_insulating_spin_eV": 0.7, "list_of_orders": [{"order": "parallel spins on Cr with Ni opposed", "energy_meV_per_magnetic_atom": -9.2}, {"order": "spins opposed in all of the Cr–Ni pairs at 3.74 Å, all at 6.47 Å and none at 7.11 Å", "energy_meV_per_magnetic_atom": -8.5}, {"order": "parallel spins (1.1 μB on Ni)", "energy_meV_per_magnetic_atom": 0}, {"order": "spins opposed in none of the Cr–Ni pairs at 3.74 Å, none at 6.47 Å and all at 7.11 Å", "energy_meV_per_magnetic_atom": 0.6}]}, "ground_state": {"method": "r²SCAN", "program": "dft", "energy_above_hull_meV_per_atom": 21}, "notes_on_the_results": {"notes": ["By their coarse meshes of k-points, the list's energies can be several meV off.", "The polarisation is averaged over about 0.1 eV, and is negative since it favours the minority spin.", "The magnetic order is undecided, since the lowest states are too close to rank with confidence. One of them has opposed spins and no net moment, and the values are for another. Spins are opposed in all of the Cr–Ni pairs at 3.74 Å.", "This is the lowest state found from nine collinear starts. The list's distances and energies, per Ni or Cr atom, are from rougher runs with fewer k-points, on the structure relaxed from parallel spins. With the two compared states relaxed and with the full k-points, the best other state whose large spins aren't parallel lies 0.7 meV per Ni or Cr atom higher. The list leaves out further states, from +13.3 up.", "It is a half-metal, with its gap in the majority spin. The polarisation's average reaches an edge of that gap, so the polarisation isn't a half-metal's 100% in the other spin, and the crystal may only be near one."]}}